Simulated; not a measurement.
{"formula": "CaTi2O5", "space_group": "Pbam", "property": "point defect", "of": {"defect": "Ti vacancy", "site": ["Ti", "4e", 0, 0, 0.2407]}, "method": {"name": "HSE06 supercell at one k-point, with the atoms held where r²SCAN left them after a search in PBEsol, and corrected for its size", "program": "VASP 6.6.1, with our DFT code for the band gap and the permittivities, and pydefect 0.10.1 for the correction"}, "notes": ["At a charge of −2 or above, the vacancy's holes can bond the anions around it in many ways. So further starting structures brought those anions together, or moved one towards the empty site. The most promising new structures, if any, were also relaxed in r²SCAN, and count where it finds them clearly lower. A still lower one isn't ruled out.", "Only the nearest neighbours are listed, so longer bonds may be left out.", "The remaining notes are on the crystal's structure and ground state.", "In a wide-gap oxide of Ti, V, Nb, Ta, Mo or W, the gap in r²SCAN is typically 0 to 15% below the measured edge of absorption, by our tests."], "caution": "Some of these results are doubtful; see the notes after them.", "structure": {"cell": {"a": 7.559, "b": 8.531, "c": 5.854}, "sites": [["Ca", "4g", 0.1362, 0.3353, 0], ["Ti", "4e", 0, 0, 0.2407], ["Ti", "4h", 0.1152, 0.6424, 0.5], ["O", "4f", 0, 0.5, 0.2871], ["O", "4g", 0.1566, 0.0564, 0], ["O", "4h", 0.1585, 0.0742, 0.5], ["O", "8i", 0.1046, 0.7946, 0.2606]], "relaxed_in": "r²SCAN", "starting_structure": "a guess, made by putting other elements into another crystal's structure, and relaxing or resizing it with learned potentials"}, "values": {"host_band_gap_eV": 4.29, "stable_charges": [4, 3, 2, 0, -2, -4], "further_charges_may_be_stable": true, "transition_levels": [{"charges": "+4/+3", "above_valence_band_eV": 0.32, "below_conduction_band_eV": 3.97}, {"charges": "+3/+2", "above_valence_band_eV": 1.02, "below_conduction_band_eV": 3.27}, {"charges": "+2/0", "above_valence_band_eV": 1.69, "below_conduction_band_eV": 2.6}, {"charges": "0/-2", "above_valence_band_eV": 1.86, "below_conduction_band_eV": 2.43}, {"charges": "-2/-4", "above_valence_band_eV": 2.08, "below_conduction_band_eV": 2.21}]}, "ground_state": {"method": "r²SCAN", "program": "our DFT code", "energy_above_hull_meV_per_atom": 0, "magnetic_order": "none"}, "notes_on_the_results": {"notes": ["Charges from +4 to −4 were calculated, in a supercell of 64 atoms whose images lie 9.6 Å apart. There, at one mean-value k-point, away from Γ, VASP relaxed 74 defect structures with PBEsol, and then, with r²SCAN, the best at each charge that the defect held. A relaxation stops, often at its first step in the second functional, once it is predicted to gain under 4 meV more in the first or 8 meV in the second, and that gain is counted. One that runs out of steps may have up to 50 meV left. The size correction (after Kumagai and Oba) uses a static permittivity of 15 to 44 by axis. Of two sites it is on the one that is lowest at a charge of −4, by 0.10 eV in PBEsol. Its other charges were started only there, and on another site its levels may differ.", "VASP then ran HSE06 on nine of the defect's structures and on the perfect cell, with the atoms held. Those are the states that were stable in r²SCAN or might become so, and the hybrid hasn't tested any other charge. The valence-band top is the perfect cell's highest level, moved by r²SCAN's step from its k-point to the true top, and the gap of 4.3 eV is HSE06's by our DFT code.", "A hybrid can put a charge's structures and spins in another order than r²SCAN does, and tends to favour bonds between anions. So any other one that r²SCAN had relaxed was to be repeated too, if by r²SCAN's differences of energy it would come within 0.2 eV of being stable in HSE06, or within 0.8 eV where it has more such bonds than r²SCAN's choice. That added one run, at a charge of +4. For the charge of +4, a state with no unpaired electron lies 0.13 eV below the first one that HSE06 ran, and takes its place. r²SCAN had put it 0.06 eV above its own choice.", "As the Fermi level rises through the gap, the defect's charge goes from +4 to +3, then +2, then 0, then −2, then −4. (+4/+3) lies 0.32 eV above the valence-band top and 3.97 eV below the conduction-band bottom. (+3/+2) lies 1.02 eV above the valence-band top and 3.27 eV below the conduction-band bottom. (+2/0) lies 1.69 eV above the valence-band top and 2.60 eV below the conduction-band bottom. It takes more than one electron at once (negative U), and there the charge +1 lies 0.43 eV higher. (0/−2) lies 1.86 eV above the valence-band top and 2.43 eV below the conduction-band bottom. It takes more than one electron at once (negative U), and there the charge −1 lies 0.15 eV higher. (−2/−4) lies 2.08 eV above the valence-band top and 2.21 eV below the conduction-band bottom. It takes more than one electron at once (negative U), and there the charge −3 lies 0.15 eV higher.", "Counting from the valence-band top, the study from r²SCAN's energies, in the same gap, has (+4/+3) at 0.29 eV; (+3/+2) at 0.99 eV; (+2/0) at 1.46 eV; (0/−2) at 1.73 eV; (−2/−4) at 1.95 eV.", "At a charge of −4, its 6 nearest O (at first 1.90 to 2.03 Å away) move about 0.2 Å outwards. At a charge of −2, one O atom nearby moves 1.6 Å, and then has 1 O at 1.47 Å. At a charge of 0, one O atom nearby moves 1.8 Å, and then has 1 O at 1.48 Å, while one other O atom moves 1.5 Å, and 4 atoms have between them formed 2 O–O bonds of 1.47 Å. At a charge of +2, one O atom nearby moves 1.8 Å, into the empty site, and then has 2 O at 1.47 Å, while one other O atom moves 0.9 Å away from the site, and 5 atoms have between them formed 3 O–O bonds of 1.47 to 1.51 Å. At a charge of +3, with one unpaired electron and 92% of the atoms' spin on three O, one O atom nearby moves 1.9 Å, into the empty site, and then has 2 O at 1.37 Å, and 5 atoms have between them formed 3 O–O bonds of 1.36 to 1.50 Å. At a charge of +4, one O atom nearby moves 1.3 Å, and then has 2 O at 1.37 to 1.61 Å, while 2 other O atoms move 1.1 to 1.2 Å, and 6 atoms have between them formed 3 O–O bonds of 1.37 to 1.50 Å.", "At a charge of +3, HSE06 leaves a force of 1.5 eV/Å, net of any in the perfect cell, on an atom, so that state might gain up to some tenths of an eV by relaxing.", "The study in r²SCAN has these doubts, which the hybrid hasn't tested. With the Fermi level at the valence-band top, Ca on Ti's site and a distant vacancy of Ca together may cost less, so there this vacancy may turn into such a pair.", "In the study in r²SCAN, the last hole at a charge of +4 is bound hardly more deeply, if at all, than one that traps itself in the perfect crystal, which gains 0.72 eV with its self-interaction avoided. So it may belong or pass to the host, and that charge may not be stable. In such a compound of Ti, HSE06's gap may be too wide as well as too narrow, and the levels' depths err with it."], "on_the_method": {"known_error": "This sort of defect wasn't checked systematically, but donors' levels deeper than 0.1 eV were 0.3 eV from measured ones on average, and anion vacancies' 0.5 eV."}}, "run_times": {"this_property": ["Our DFT code, r²SCAN single point (32 atoms, 24 k-points): 18 s on 4 vCPUs (AMD EPYC).", "Our DFT code, HSE06 single point with band energies (32 atoms, 16 k-points, bands at 4 k-points): 3.1 min on 16 vCPUs (AMD EPYC).", "Our DFT code, r²SCAN single point with band energies (32 atoms, 54 k-points, bands at 4 k-points): 24 s on 4 vCPUs (AMD EPYC).", "Our DFT code, r²SCAN DFPT Γ-point phonons, permittivity and Born charges with their ground state (32 atoms, 24 k-points, further k-points of its own for the field's response): 92 s on 16 vCPUs (AMD EPYC).", "pydefect, finite-size charge corrections, 84 runs: 2 to 3 s each on 4 vCPUs (AMD EPYC), summing to 3.3 min.", "Its runs, timed or not, include those on the perfect crystal, and the semilocal search for the defect's structures."]}}